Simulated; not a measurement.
{"formula": "Rb3PrO3", "space_group": "Imma", "property": "electric field gradients and quadrupole couplings", "method": {"name": "r²SCAN", "program": "our DFT code", "known_error": "In our tests on 74 crystals, 83 quadrupole couplings of various elements lay typically 10% from the measured ones, and within 25% four times in five, though small ones can be far off."}, "notes": ["The gradients are for atoms at rest. Vzz is the tensor's principal value of largest size. A coupling is the size of eQVzz/h, for the isotope's tabulated quadrupole moment Q (Stone, IAEA, INDC(NDS)-0833, 2021). A site's number counts its element's sites in the structure's order.", "Any hyperfine field from the 4f moments of Pr is left out.", "The remaining notes are on the crystal's structure and ground state.", "Pr is calculated as trivalent, with its 4f electrons held in the core, so their moment and levels are left out. Its PAW file is pslibrary's, regenerated with an added f projector that was set by agreement with VASP.", "Pr's filled 4f level can really lie above the anions' bands, and narrow the gap greatly.", "The gap in r²SCAN is typically 20 to 30% too narrow, by our tests."], "caution": "The crystal's structure or ground state is in some doubt; see the notes after the results.", "structure": {"cell": {"a": 7.211, "b": 7.872, "c": 11.699}, "sites": [["Rb", "4e", 0, 0.25, 0.2224], ["Rb", "8f", 0.2571, 0, 0], ["Pr", "4e", 0, 0.25, 0.7866], ["O", "4e", 0, 0.25, 0.9789], ["O", "8g", 0.25, 0.5507, 0.25]], "relaxed_in": "r²SCAN", "starting_structure": "a calculated one from the Alexandria database"}, "values": {"sites": {"Rb1": {"Vzz_1e21_V_per_m2": -9.17, "asymmetry": 0.53, "Vzz_axis": "along b", "isotope": "87Rb", "quadrupole_coupling_size_MHz": 29.6, "highest_NQR_line_MHz": 15.5}, "Rb2": {"Vzz_1e21_V_per_m2": -9.33, "asymmetry": 0.18, "Vzz_axis": "at 69° to its shortest bond (to O)", "isotope": "87Rb", "quadrupole_coupling_size_MHz": 30.1, "highest_NQR_line_MHz": 15.1}, "Pr": {"Vzz_1e21_V_per_m2": null}, "O1": {"Vzz_1e21_V_per_m2": 0.137, "asymmetry": 0.6, "isotope": "17O", "quadrupole_coupling_size_MHz": 0.085, "highest_NQR_line_MHz": 0.024}, "O2": {"Vzz_1e21_V_per_m2": 2.74, "asymmetry": 0.38, "isotope": "17O", "quadrupole_coupling_size_MHz": 1.69, "highest_NQR_line_MHz": 0.494}}}, "ground_state": {"method": "r²SCAN", "program": "our DFT code", "energy_above_hull_meV_per_atom": 33, "magnetic_order_without_4f_moments": "none"}, "notes_on_the_results": {"notes": ["In 10²¹ V/m², Vzz comes out as +24.4 (asymmetry 0.65) at Pr. That isn't given as a value, since the 4f electrons are frozen as a round shell, which leaves out their own gradient.", "The remaining notes are on the crystal's structure and ground state.", "Learned potentials relaxed some other structures of this formula and put them higher, and DFT didn't calculate them, so one may still be lower."]}, "run_times": {"this_property": ["Our DFT code, r²SCAN single point with electric field gradients (14 atoms, 5×5×5 k-mesh): 8 s on 4 vCPUs (AMD EPYC)."]}}